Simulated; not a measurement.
{"formula": "Sr5Ga2", "space_group": "Ibam", "property": "relaxed structure and formation energy", "method": {"name": "r²SCAN", "program": "dft", "known_error": "On alloys and other crystals with few anions or none in our tests, it missed measured formation enthalpies by 0.05 eV per atom and volumes by 1.5% on average. Its competing phases and elements may have used any of our builds. Put on one zero, their energies agreed within 0.13 meV per atom in nine of ten, but about one magnetic run in fifty ended in another state."}, "notes": ["A learned potential took the relaxation's first steps, and DFT finished it. No distortion of lower symmetry was looked for, except any that an order of spins or orbitals brings, so the crystal may be unstable against one.", "The hull is built from a list of measured and predicted phases of these elements, in the same method. Most of those were relaxed by a learned potential and then loosely by DFT, which in a few left the potential's cell as it was.", "A label such as Sr1 counts that element's sites, in the structure's order.", "The formation energy is relative to fcc Sr (ferromagnetic in r²SCAN, unlike the real metal; the moments lower that metal by about 8 meV per Sr atom) and α-Ga."], "caution": "Some of these results are doubtful; see the notes after them.", "structure": {"cell": {"a": 8.053, "b": 16.908, "c": 7.634}, "sites": [["Sr", "4a", 0, 0, 0.25], ["Sr", "8g", 0, 0.2286, 0.25], ["Sr", "8j", 0.138, 0.4169, 0], ["Ga", "8j", 0.246, 0.1203, 0]], "relaxed_in": "r²SCAN", "before_relaxation": {"source": "a guess, made by putting other elements into another crystal's structure, and relaxing or resizing it with learned potentials", "space_group": "Ibam", "cell": {"a": 8.064, "b": 16.939, "c": 7.603}, "sites": [["Sr", "4a", 0, 0, 0.25], ["Sr", "8g", 0, 0.229, 0.25], ["Sr", "8j", 0.1407, 0.4164, 0], ["Ga", "8j", 0.2469, 0.1217, 0]]}}, "values": {"formation_energy_eV_per_atom": -0.254, "energy_above_hull_meV_per_atom": 40, "cohesive_energy_eV_per_atom": 2.35, "band_gap_eV": 0.0, "states_at_fermi_level_per_eV_per_atom": 0.16, "unenhanced_sommerfeld_coefficient_mJ_per_K2_per_mol_of_atoms": 0.37, "density_g_per_cm3": 3.69, "volume_Å3_per_atom": 37.12, "magnetic_order": "none", "dimensions_of_bonding": 3, "is_polar": false, "nearest_neighbours_Å": {"Sr–Ga": 3.22}, "neighbours": {"Sr1": "4 Ga at 3.42 Å and 8 Sr (4 at 3.76, 2 at 3.82 and 2 at 3.86 Å) [distorted cuboctahedron]", "Sr2": "4 Ga (2 at 3.30 and 2 at 3.79 Å, the nearest two 113° apart) and 9 Sr at 3.82 to 4.27 Å", "Sr3": "4 Ga (1 at 3.22, 1 at 3.56 and 2 at 3.98 Å) and 7 Sr at 3.58 to 4.27 Å", "Ga": "10 Sr at 3.22 to 3.98 Å"}, "lowest_mixture_of_other_formulas": [{"formula": "Sr8Ga7", "space_group": "P2_13", "share_of_atoms": 0.612, "formation_energy_eV_per_atom": -0.481, "structure_is_from": "the Materials Project"}, {"formula": "Sr", "share_of_atoms": 0.388}], "energy_above_that_mixture_meV_per_atom": 40}, "notes_on_the_results": {"notes": ["The states at the Fermi level are averaged over about 0.1 eV. Its bands overlap so little that this average may be what gives it most of them, so they and the Sommerfeld coefficient are only rough.", "Another structure of this formula, one from Alexandria in space group C2/c, lies 28 meV per atom below the crystal. That structure has a formation energy of −0.282 eV per atom and 40.6 Å³ per atom, and is listed with 14 atoms in its primitive cell. On its own mesh of k-points, that structure's gap is zero in r²SCAN.", "The relaxed crystal is itself among the listed phases, one built by analogy with a form of Mg₅Ga₂.", "No moments survive from a start with parallel spins.", "It has no gap, as the valence and conduction bands overlap, by at least 0.03 eV.", "Its bands, in r²SCAN, touch or overlap only slightly, and that functional can close a real gap."]}, "run_times": {"relaxation_and_ground_state": ["The learned potential PET-MAD, first guess at the structure, which DFT may not use (14 atoms): 12 s on 4 vCPUs (AMD EPYC).", "r²SCAN single point, 3 runs (14 atoms): from 12 s (32 k-points, light settings) to 50 s (16 k-points, spin-polarised) on 4 vCPUs (Intel Xeon), summing to 93 s.", "r²SCAN relaxation, 3 runs (14 atoms): from 12 s (75 k-points, 3 steps) to 35 s (200 k-points, 3 steps) on 16 vCPUs (Intel Xeon), summing to 61 s.", "r²SCAN single point with band energies, 3 runs (14 atoms, 96 k-points): from 15 s (bands at 28 k-points) to 28 s (bands at 77 k-points) on 16 vCPUs (Intel Xeon), summing to 65 s.", "Together these used 41 vCPU-minutes."]}}